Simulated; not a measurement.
{"formula": "Rb2HfBrCl5", "space_group": "I4mm", "property": "effective masses", "method": {"name": "r²SCAN+rVV10 without spin–orbit coupling or phonons, as the bare bands' conductivity masses, averaged over each edge's carriers at 300 K", "program": "The DFT code and BoltzTraP2 26.3.1", "known_error": "In our tests against HSE06 with spin–orbit coupling, r²SCAN's mean masses were 8% off for the electrons of 12 semiconductors and 13% off for the holes of nine, which were mostly too light."}, "notes": ["A carrier's mass is the harmonic mean over directions.", "The distance to the next band is the least at one k-point, among the states within 0.1 eV of the edge.", "Spin–orbit coupling splits a degenerate valence top, and can make the holes' density-of-states mass lighter.", "The remaining notes are on the crystal's structure and ground state.", "The gap of a halide in r²SCAN+rVV10 is typically 25 to 35% too narrow, by our tests.", "With spin–orbit coupling a gap in r²SCAN+rVV10 is usually too narrow, so it needn't be nearer the real one than the gap without."], "structure": {"cell": {"a": 7.145, "c": 10.189}, "sites": [["Rb", "4b", 0, 0.5, 0], ["Hf", "2a", 0, 0, 0.2483], ["Br", "2a", 0, 0, 0.5051], ["Cl", "2a", 0, 0, 0.0083], ["Cl", "8c", 0.242, 0.242, 0.2512]], "relaxed_in": "r²SCAN+rVV10", "starting_structure": "a calculated one from the Alexandria database"}, "values": {"electron_mass_mₑ": 1.8, "electron_masses_by_direction_mₑ": {"in the ab plane": 2.5, "along c": 1.2}, "electron_density_of_states_mass_mₑ": 5.7, "effective_density_of_conduction_states_at_300_K_per_cm3": 3.4e+20, "conduction_bottom_at": "Γ", "distance_to_the_next_conduction_band_eV": 0.0, "hole_mass_mₑ": 1.6, "hole_masses_by_direction_mₑ": {"in the ab plane": 2.3, "along c": 0.99}, "hole_density_of_states_mass_mₑ": 3.7, "effective_density_of_valence_states_at_300_K_per_cm3": 1.8e+20, "valence_top_at": "Γ", "distance_to_the_next_valence_band_eV": 0.0}, "ground_state": {"method": "r²SCAN+rVV10", "program": "dft", "energy_above_hull_meV_per_atom": 3, "magnetic_order": "none"}, "notes_on_the_results": {"notes": ["Two bands meet at the conduction bottom, to within 5 meV.", "Two bands meet at the valence top, to within 5 meV."]}, "run_times": {"this_property": ["r²SCAN+rVV10 single point with band energies (9 atoms, 75 k-points, bands at 27 k-points): 28 s on 4 vCPUs (Intel Xeon).", "r²SCAN+rVV10 single point with band energies, 4 runs (9 atoms, 75 k-points): from 15 s (bands at 146 k-points) to 56 s (bands at 320 k-points) on 16 vCPUs, summing to 1.9 min.", "BoltzTraP2, band interpolation and Boltzmann transport (9 atoms, 7 bands, 400 irreducible k-points): 5 s on 4 vCPUs (Intel Xeon).", "Together these used 33 vCPU-minutes."]}}